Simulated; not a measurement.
{"formula": "Ba4Cu2Si21", "space_group": "Ama2", "property": "Bader charges", "method": {"name": "r²SCAN, with Bader's analysis of the density", "program": "our DFT code", "known_error": "In our tests on over 100 crystals, our DFT code's and VASP's mean charges of an element differed by 0.01 e in the median, and by about 0.3 e at most, in perchlorates, where our DFT code's match a calculation with all the electrons."}, "notes": ["Sites are numbered by element in the order of the structure's list, and are given only where an element's atoms differ by 0.05 e or more.", "A Bader charge is not an oxidation state: in a salt it's usually smaller, and in an alloy it also counts how the atoms share the space.", "Our own script averages the atoms' charges, and gives any maximum of the density on a bond between two like atoms of a non-metal or metalloid to those atoms.", "Electrons between the atoms, as in an electride, count as an atom's unless the density has a maximum there."], "structure": {"cell": {"a": 10.314, "b": 14.637, "c": 14.65}, "sites": [["Ba", "4a", 0, 0, 0], ["Ba", "4b", 0.25, 0.1142, 0.3607], ["Ba", "4b", 0.25, 0.251, 0.7365], ["Ba", "4b", 0.25, 0.3744, 0.1015], ["Cu", "4a", 0, 0, 0.4853], ["Cu", "4b", 0.25, 0.1244, 0.112], ["Si", "4b", 0.25, 0.0385, 0.8324], ["Si", "4b", 0.25, 0.1531, 0.9545], ["Si", "4b", 0.25, 0.3437, 0.5251], ["Si", "4b", 0.25, 0.3754, 0.3618], ["Si", "4b", 0.25, 0.4673, 0.6431], ["Si", "8c", 0.0567, 0.309, 0.2948], ["Si", "8c", 0.0632, 0.1892, 0.175], ["Si", "8c", 0.0647, 0.2481, 0.5525], ["Si", "8c", 0.0648, 0.4331, 0.7367], ["Si", "8c", 0.0659, 0.0646, 0.735], ["Si", "8c", 0.0661, 0.2486, 0.9213], ["Si", "8c", 0.1282, 0.4035, 0.8914], ["Si", "8c", 0.1298, 0.0935, 0.5806]], "relaxed_in": "r²SCAN", "starting_structure": "a calculated one from the Materials Project"}, "values": {"mean_charges_e": {"Ba": 1.32, "Cu": -0.34, "Si": -0.22}, "charges_of_unlike_sites_e": {"Ba1": 1.34, "Ba2": 1.36, "Ba3": 1.22, "Ba4": 1.35, "Si1": -0.3, "Si2": -0.17, "Si3": -0.33, "Si4": -0.16, "Si5": -0.22, "Si6": -0.29, "Si7": -0.17, "Si8": -0.21, "Si9": -0.25, "Si10": -0.18, "Si11": -0.21, "Si12": -0.23, "Si13": -0.18}, "mean_basin_volumes_Å3": {"Ba": 25.6, "Cu": 16.8, "Si": 19.9}}, "ground_state": {"method": "r²SCAN", "program": "our DFT code", "energy_above_hull_meV_per_atom": 0, "magnetic_order": "none"}, "run_times": {"this_property": ["Our DFT code, r²SCAN single point with Bader charges (54 atoms, 96 k-points): 2.2 min on 16 vCPUs (Intel Xeon)."]}}